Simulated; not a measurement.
{"formula": "NpCu4Al8", "space_group": "I4/mmm", "property": "surface energy and work function", "of": {"face": "(1 1 0)", "terminations": ["2 Cu, with 2 Al at 0.95 Å beneath it as cut", "2 Al, with 2 Al at 0.79 Å and NpCu2 at 2.16 Å beneath it as cut"]}, "method": {"name": "r²SCAN on a slab", "program": "dft", "known_error": "In our r²SCAN tests on four faces of Fe and Ni, work functions were 0.25 to 1.0 eV too low, and Fe's mean surface energy matched measurement; other magnets' are untested."}, "notes": ["The slab was started in the crystal's magnetic order, and no other was tried at the face.", "Its f electrons can settle in other orbitals than the crystal's, which isn't checked directly. In our tests that moved a metal's surface energy by about 0.1 J/m², and made an oxide's far too high.", "The surface stress is rough: in our test on one face of a metal, it went from 0.8 to 1.9 N/m with the mesh and the thickness.", "The moments are sizes, for each element's outermost atoms, however deep those lie. Each is within a sphere whose radius is about 0.4 of its atom's shortest bond, so a change in that bond at the face changes the value by that alone.", "The cut breaks 31.8 Al–Al (2.67 to 3.17 Å), 25.4 Cu–Al (2.55 to 2.68 Å) and 6.4 Np–Cu (3.35 Å) bonds per nm², for the two new faces together.", "The slab's two sides differ, so its energy and stress are their means, and any pair of numbers is in the order of the terminations.", "The slab is bare and stoichiometric. A learned potential (PET-OMat) chose its cut and starting positions, from which r²SCAN relaxed it, with its middle held. A reconstruction may have been missed, and no other thickness was tried.", "The values leave out spin–orbit coupling.", "The remaining notes are on the crystal's structure and ground state.", "A partly filled 5f shell has several states in r²SCAN, and a calculation can end in one that is up to 0.1 eV per atom above the lowest, with another gap and another ranking of the magnetic orders. In our tests, r²SCAN's volumes for metals with moments on uranium, plutonium or americium ran from 6% too small to 15% too large.", "The ground state's moments on neptunium are the spins alone, without the orbital moments that spin–orbit coupling brings. The real moments on neptunium, and their order, may be quite different, and in many such metals they vanish.", "DFT can miss strong correlation in the 5f bands of neptunium, so the real states at the Fermi level may be quite different.", "r²SCAN can give a metal moments that are too large, or that the real one lacks, and can choose the wrong order."], "structure": {"cell": {"a": 8.779, "c": 5.072}, "sites": [["Np", "2a", 0, 0, 0], ["Cu", "8f", 0.25, 0.25, 0.25], ["Al", "8i", 0.3477, 0, 0], ["Al", "8j", 0.2803, 0.5, 0]], "relaxed_in": "r²SCAN", "starting_structure": "a calculated one from the Materials Project", "slab": {"atoms": 52, "thickness_A": 12.4, "surface_cell": {"a": 6.71, "b": 9.82, "gamma": 73.0}}}, "values": {"mean_surface_energy_J_per_m2": 1.52, "work_function_eV": [4.32, 4.32], "mean_tensile_surface_stress_averaged_over_directions_N_per_m": 1.2, "outer_atoms_move_out_from_slab_middle_A": [{"Cu": -0.32}, {"Al": -0.01}], "moment_within_spheres_of_topmost_atoms_μB": [{"Np": 3.69}, {"Np": 3.72}], "their_moment_within_spheres_in_the_crystal_μB": [{"Np": 3.68}, {"Np": 3.68}]}, "ground_state": {"method": "r²SCAN", "program": "dft", "energy_above_hull_meV_per_atom": 0, "magnetic_order": "antiferromagnetic"}, "notes_on_the_results": {"notes": ["Another cut of this face gives 1.53 J/m²."]}, "run_times": {"this_property": ["The learned potential PET-OMat, first guess at the structure, which DFT may not use (26 atoms): 11 s on 4 vCPUs (AMD EPYC).", "The learned potential PET-OMat, screening and relaxations of candidate slabs, 4 runs: from 28 s (at most 96 atoms, 1 face) to 2.6 min (at most 158 atoms, 5 faces) on 16 vCPUs, summing to 5.3 min.", "r²SCAN relaxation in a fixed cell, 4 runs (spin-polarised, cell with vacuum): from 28 min (52 atoms, 36 k-points, 5 steps) to 78 min (78 atoms, 16 k-points, 5 steps) on 16 vCPUs (AMD EPYC), summing to 3.0 h.", "r²SCAN relaxation in a fixed cell (52 atoms, 24 k-points, spin-polarised, cell with vacuum, 5 steps): 95 min on 32 vCPUs (AMD EPYC).", "r²SCAN single point, 3 runs (spin-polarised, cell with vacuum): from 36 min (78 atoms, 36 k-points) to 92 min (52 atoms, 54 k-points) on 32 vCPUs (Intel Xeon), summing to 2.8 h.", "r²SCAN single point, 5 runs (spin-polarised): from 5.0 min (26 atoms, 648 k-points) to 43 min (52 atoms, 81 k-points, cell with vacuum) on 16 vCPUs (AMD EPYC), summing to 1.7 h.", "r²SCAN relaxation in a fixed cell, with its SCF unconverged (52 atoms, 24 k-points, spin-polarised, cell with vacuum, 3 steps): 58 min on 16 vCPUs (AMD EPYC).", "r²SCAN single point, with its SCF unconverged (52 atoms, 54 k-points, spin-polarised, cell with vacuum): 76 min on 16 vCPUs (AMD EPYC).", "Together these used 251 vCPU-hours.", "These runs were for 5 cuts of its faces together."]}}